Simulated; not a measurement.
{"formula": "Ba3ZrTi2O9", "space_group": "P-3m1", "property": "electric field gradients and quadrupole couplings", "method": {"name": "r²SCAN", "program": "dft", "known_error": "In our tests on 74 crystals, 83 quadrupole couplings of various elements lay typically 10% from the measured ones, and within 25% four times in five, though small ones can be far off."}, "notes": ["The gradients are for atoms at rest. Vzz is the tensor's principal value of largest size. A coupling is the size of eQVzz/h, for the isotope's tabulated quadrupole moment Q (Stone, IAEA, INDC(NDS)-0833, 2021). A site's number counts its element's sites in the structure's order.", "The remaining notes are on the crystal's structure and ground state.", "The gap in r²SCAN is typically 20 to 30% too narrow, by our tests."], "structure": {"cell": {"a": 5.742, "c": 7.042}, "sites": [["Ba", "1a", 0, 0, 0], ["Ba", "2d", "1/3", "2/3", 0.3275], ["Zr", "1b", 0, 0, 0.5], ["Ti", "2d", "1/3", "2/3", 0.8375], ["O", "3e", 0.5, 0, 0], ["O", "6i", 0.1719, 0.8281, 0.674]], "relaxed_in": "r²SCAN", "starting_structure": "a calculated one from the Alexandria database"}, "values": {"sites": {"Ba1": {"Vzz_1e21_V_per_m2": 1.88, "asymmetry": 0.0, "isotope": "137Ba", "quadrupole_coupling_size_MHz": 10.7, "highest_NQR_line_MHz": 5.37}, "Ba2": {"Vzz_1e21_V_per_m2": -0.63, "asymmetry": 0.0, "isotope": "137Ba", "quadrupole_coupling_size_MHz": 3.61, "highest_NQR_line_MHz": 1.81}, "Zr": {"Vzz_1e21_V_per_m2": -0.81, "asymmetry": 0.0, "isotope": "91Zr", "quadrupole_coupling_size_MHz": 3.46, "highest_NQR_line_MHz": 1.04}, "Ti": {"Vzz_1e21_V_per_m2": 0.101, "asymmetry": 0.0, "Vzz_axis": "along c", "isotope": "49Ti", "quadrupole_coupling_size_MHz": 0.605, "highest_NQR_line_MHz": 0.13}, "O1": {"Vzz_1e21_V_per_m2": 2.47, "asymmetry": 0.04, "isotope": "17O", "quadrupole_coupling_size_MHz": 1.53, "highest_NQR_line_MHz": 0.459}, "O2": {"Vzz_1e21_V_per_m2": 1.26, "asymmetry": 0.05, "isotope": "17O", "quadrupole_coupling_size_MHz": 0.777, "highest_NQR_line_MHz": 0.233}}}, "ground_state": {"method": "r²SCAN", "program": "dft", "energy_above_hull_meV_per_atom": 6, "magnetic_order": "none"}, "run_times": {"this_property": ["r²SCAN single point with electric field gradients (15 atoms, 243 k-points): 13 s on 4 vCPUs (AMD EPYC)."]}}